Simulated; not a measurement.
{"formula": "C5H9NO3S", "space_group": "P2_12_12_1", "property": "electric field gradients and quadrupole couplings", "method": {"name": "r²SCAN+rVV10", "program": "dft", "known_error": "In our tests on 74 crystals, 83 quadrupole couplings of various elements lay typically 10% from the measured ones, and within 25% four times in five, though small ones can be far off."}, "notes": ["The gradients are for atoms at rest. Vzz is the tensor's principal value of largest size. A coupling is the size of eQVzz/h, for the isotope's tabulated quadrupole moment Q (Stone, IAEA, INDC(NDS)-0833, 2021). A site's number counts its element's sites in the structure's order.", "Our tests had no ²H, and no ¹⁴N in a molecule. Where water or a CH₃, NH₃ or NH₄ group turns, a measured coupling is an average, and can be far smaller.", "The remaining notes are on the crystal's structure and ground state.", "In a crystal of molecules, the gap in r²SCAN+rVV10 was typically 35 to 45% narrower than by G₀W₀ in our tests."], "values": {"sites": {"C1": {"Vzz_1e21_V_per_m2": 2.77, "asymmetry": 0.56}, "C2": {"Vzz_1e21_V_per_m2": 1.13, "asymmetry": 0.67}, "C3": {"Vzz_1e21_V_per_m2": 3.96, "asymmetry": 0.53}, "C4": {"Vzz_1e21_V_per_m2": 2.48, "asymmetry": 0.41}, "C5": {"Vzz_1e21_V_per_m2": 3.75, "asymmetry": 0.74}, "H1": {"Vzz_1e21_V_per_m2": 2.78, "asymmetry": 0.06, "isotope": "2H", "quadrupole_coupling_size_MHz": 0.192, "highest_NQR_line_MHz": 0.147}, "H2": {"Vzz_1e21_V_per_m2": 2.08, "asymmetry": 0.16, "isotope": "2H", "quadrupole_coupling_size_MHz": 0.144, "highest_NQR_line_MHz": 0.114}, "H3": {"Vzz_1e21_V_per_m2": 3.38, "asymmetry": 0.18, "isotope": "2H", "quadrupole_coupling_size_MHz": 0.233, "highest_NQR_line_MHz": 0.186}, "H4": {"Vzz_1e21_V_per_m2": 2.76, "asymmetry": 0.04, "isotope": "2H", "quadrupole_coupling_size_MHz": 0.191, "highest_NQR_line_MHz": 0.145}, "H5": {"Vzz_1e21_V_per_m2": 2.77, "asymmetry": 0.04, "isotope": "2H", "quadrupole_coupling_size_MHz": 0.191, "highest_NQR_line_MHz": 0.145}, "H6": {"Vzz_1e21_V_per_m2": 2.75, "asymmetry": 0.05, "isotope": "2H", "quadrupole_coupling_size_MHz": 0.19, "highest_NQR_line_MHz": 0.145}, "H7": {"Vzz_1e21_V_per_m2": 2.76, "asymmetry": 0.01, "isotope": "2H", "quadrupole_coupling_size_MHz": 0.19, "highest_NQR_line_MHz": 0.143}, "H8": {"Vzz_1e21_V_per_m2": 1.96, "asymmetry": 0.14, "isotope": "2H", "quadrupole_coupling_size_MHz": 0.135, "highest_NQR_line_MHz": 0.106}, "H9": {"Vzz_1e21_V_per_m2": 2.56, "asymmetry": 0.05, "isotope": "2H", "quadrupole_coupling_size_MHz": 0.177, "highest_NQR_line_MHz": 0.134}, "O1": {"Vzz_1e21_V_per_m2": -14.6, "asymmetry": 0.03, "isotope": "17O", "quadrupole_coupling_size_MHz": 9.04, "highest_NQR_line_MHz": 2.71}, "O2": {"Vzz_1e21_V_per_m2": 12.5, "asymmetry": 0.15, "isotope": "17O", "quadrupole_coupling_size_MHz": 7.74, "highest_NQR_line_MHz": 2.31}, "O3": {"Vzz_1e21_V_per_m2": -12.9, "asymmetry": 0.6, "isotope": "17O", "quadrupole_coupling_size_MHz": 8.01, "highest_NQR_line_MHz": 2.27}, "N": {"Vzz_1e21_V_per_m2": -7.49, "asymmetry": 0.31, "Vzz_axis": "at 87° to the line to its nearest atom, an H", "isotope": "14N", "quadrupole_coupling_size_MHz": 3.7, "highest_NQR_line_MHz": 3.06}, "S": {"Vzz_1e21_V_per_m2": -23.6, "asymmetry": 0.66, "isotope": "33S", "quadrupole_coupling_size_MHz": 39.7, "highest_NQR_line_MHz": 21.2}}}, "structure": {"cell": {"a": 5.836, "b": 7.603, "c": 15.258}, "sites": [["C", "4a", 0.0393, 0.0472, 0.3909], ["C", "4a", 0.0817, 0.3027, 0.849], ["C", "4a", 0.1167, 0.7128, 0.6083], ["C", "4a", 0.206, 0.5755, 0.0778], ["C", "4a", 0.2123, 0.2363, 0.5907], ["H", "4a", 0.0287, 0.4299, 0.8237], ["H", "4a", 0.0293, 0.4613, 0.2578], ["H", "4a", 0.0024, 0.4773, 0.654], ["H", "4a", 0.09, 0.9124, 0.4048], ["H", "4a", 0.1571, 0.2233, 0.7971], ["H", "4a", 0.1541, 0.1354, 0.4258], ["H", "4a", 0.2113, 0.327, 0.8994], ["H", "4a", 0.1975, 1.0068, 0.0691], ["H", "4a", 0.2069, 0.5518, 0.0067], ["O", "4a", 0.0224, 0.2023, 0.619], ["O", "4a", 0.1346, 0.8808, 0.0662], ["O", "4a", 0.238, 0.2073, 0.0634], ["N", "4a", 0.1286, 0.5385, 0.6198], ["S", "4a", 0.0883, 0.0978, 0.2763]], "relaxed_in": "r²SCAN+rVV10", "starting_structure": "a measured one from the Crystallography Open Database"}, "ground_state": {"method": "r²SCAN+rVV10", "program": "dft", "energy_above_hull_meV_per_atom": 135, "magnetic_order": "none"}, "notes_on_the_results": {"notes": ["By Löwdin's projections, N's p orbital along the axis of Vzz holds 1.61 electrons, and the two across it 1.23 each on average. These counts move charge from anions to cations, so they compare only between sites with like neighbours, and to about 0.03 electron. In our tests such counts followed large changes of a gradient, but not always those of about 10%.", "The remaining notes are on the crystal's structure and ground state.", "Its volume ends 9% smaller than in the measured structure from which it began. The calculation leaves out thermal and zero-point expansion."]}, "run_times": {"this_property": ["r²SCAN+rVV10 single point with electric field gradients (76 atoms, 60 k-points): 40 s on 16 vCPUs (Intel Xeon).", "r²SCAN+rVV10 single point (76 atoms, 60 k-points): 53 s on 16 vCPUs (Intel Xeon).", "Together these used 25 vCPU-minutes."]}}